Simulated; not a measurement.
{"formula": "Mg4RhIrSn2", "space_group": "P-6m2", "property": "Mössbauer parameters", "of": {"nucleus": "119Sn"}, "method": {"name": "r²SCAN", "program": "dft", "known_error": "In our tests its isomer shifts missed 27 measured ones by 0.12 mm/s on average, and its splittings were typically a quarter off, and too large for tin(II)."}, "notes": ["The parameters are for atoms at rest. Velocities are for the γ ray of 23.87 keV. The splitting has the sign of eQVzz, for the excited level's tabulated quadrupole moment Q of −132 mb (Stone, IAEA, INDC(NDS)-0833, 2021). A site's number counts its element's sites in the structure's order.", "The isomer shift is against CaSnO₃ or SnO₂, from the density at the nucleus by a straight line that is fitted to the measured shifts of 27 sites. How well it ranks similar crystals hasn't been tested.", "Spin–orbit coupling is left out, which can move the gradients at and beside Ir and Sn. In our tests it moved some heavy elements' by next to nothing, and Bi's in Bi₂Se₃ by over half."], "values": {"sites": {"Sn1": {"isomer_shift_mm_per_s": 1.71, "quadrupole_splitting_mm_per_s": -2.15, "Vzz_1e21_V_per_m2": 25.9, "asymmetry": 0, "Vzz_axis": "along c"}, "Sn2": {"isomer_shift_mm_per_s": 1.62, "quadrupole_splitting_mm_per_s": -2.45, "Vzz_1e21_V_per_m2": 29.5, "asymmetry": 0, "Vzz_axis": "along c"}}, "mean_isomer_shift_mm_per_s": 1.66}, "structure": {"cell": {"a": 4.531, "c": 8.628}, "sites": [["Mg", "2g", 0, 0, 0.327], ["Mg", "2h", "1/3", "2/3", 0.1745], ["Rh", "1a", 0, 0, 0], ["Ir", "1d", "1/3", "2/3", 0.5], ["Sn", "1e", "2/3", "1/3", 0], ["Sn", "1f", "2/3", "1/3", 0.5]], "relaxed_in": "r²SCAN", "starting_structure": "a calculated one from the Open Quantum Materials Database"}, "ground_state": {"method": "r²SCAN", "program": "dft", "energy_above_hull_meV_per_atom": 0, "magnetic_order": "none"}, "notes_on_the_results": {"notes": ["By Löwdin's projections, Sn1's valence shell holds 1.56 s and 3.51 p electrons, of which the p orbital along the axis of Vzz holds 1.07 electrons, and the two across it 1.22 each on average; Sn2's valence shell holds 1.57 s and 3.46 p electrons, of which the p orbital along the axis of Vzz holds 1.03 electrons, and the two across it 1.21 each on average. These counts move charge from anions to cations, so they compare only between sites with like neighbours, and to about 0.03 electron. In our tests an imbalance of under 0.2 electron followed the gradient poorly. In a few test crystals an s electron was worth about +3.6 mm/s of shift, and a p electron −0.4."]}, "run_times": {"this_property": ["r²SCAN single point with electric field gradients (8 atoms, 3,240 k-points): 16 s on 16 vCPUs (AMD EPYC).", "r²SCAN single point with electric field gradients (8 atoms, 1,568 k-points): 30 s on 4 vCPUs (AMD EPYC).", "r²SCAN single point (8 atoms, 726 k-points): 24 s on 4 vCPUs (AMD EPYC).", "Together these used 7.9 vCPU-minutes."]}}